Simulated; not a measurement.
{"material": "Hf(0001) on HfO₂(101) (tetragonal zirconia structure)", "family": "metal films on oxides and halides", "design": {"metal": "Hf(0001)", "substrate": "t-HfO2(101)"}, "interface": "Hf(0001) on HfO₂(101) (tetragonal zirconia structure)", "metal_structure": "hcp", "model": "A clean film on a clean face, at 0 K. It is strained to a common cell with at least six of its atoms to a layer, and never to a smaller one or a multiple of that, even where the two lattices match, so it usually meets the face at many different sites. The work of adhesion is the work to part them, or twice the metal's surface energy if that is less. The contact angle follows from it by the Young–Dupré equation.", "method": "r²SCAN+rVV10 with PAW at 450 eV, in the DFT code. The learned potential PET-MAD searched for the face's reconstruction and the film's placing, and DFT relaxed the lowest that it found, with the ceramic's lower half held and the film's outer layers rigid. There is no dipole correction. Each material's crystal and surface energy, and an insulator's band edges, were calculated once beforehand, and aren't among this design's timed runs.", "check_against_measurements": {"summary": "The work of adhesion was compared with published wetting, mostly read at second hand (Harding 1970, Ogino 1973, Li 1992, Gladkikh 2015, and others). Nearly all is of liquid drops, whose works were divided by 0.78, the median ratio of the liquids' measured tensions to the calculated surface energies. On 46 pairs, changes were 0.73 J/m² off, against 0.84 for predicting none, but changes of substrate alone were no better than predicting none, and Fe, Co and Ni on silica came out about 1 J/m² too low. So the least change is supported only for a change of metal. A single contact angle, fitted to all pairs, does better, at 0.60. Pairs that reacted in the laboratory were left out, though some are allowed here, such as Ti on MgO. The angle was not scored, and the height and the barrier are unchecked. Three pairs that were found later, on Y₂O₃ and BaTiO₃, were missed by 0.4 to 0.6 J/m², and leave those figures nearly as they are. Only 16 of the listed crystals were compared, so the rest are unchecked, as are films of Sb, Bi and compounds.", "properties": {"work of adhesion": {"bar": "missed, with an error in a change of 0.73 J/m² where at most 0.45 was allowed, and 73% of signs right where 80% were needed", "least_change_taken_as_resolved": "0.8 J/m²"}}, "failed": {"a work of adhesion's change between two substrates": "an error in a change of 0.68 J/m², against a bar of 0.45 and 0.60 for predicting no change"}}, "work_of_adhesion_J_per_m2": 2.28, "work_to_part_J_per_m2": 2.28, "work_to_part_before_sides_relax_J_per_m2": 4.54, "work_to_part_by_PET_MAD_J_per_m2": 1.91, "given_back_as_sides_relax_J_per_m2": {"film": 0.09, "ceramic": 2.16}, "contact_angle_degrees": 87, "metal_surface_energy_J_per_m2": 2.17, "ceramic_surface_energy_mean_of_both_faces_J_per_m2": 1.57, "first_layer_above_highest_ceramic_atom_angstrom": 1.19, "first_layer_to_nearest_ceramic_atom": {"Hf–O": {"least_angstrom": 2.06, "mean_angstrom": 2.31, "film_atoms": 8, "film_atoms_near_the_least": 6, "near_means_within_angstrom": 0.35}, "Hf–Hf": {"least_angstrom": 3.1, "mean_angstrom": 3.21, "film_atoms": 8, "film_atoms_near_the_least": 8, "near_means_within_angstrom": 0.35}}, "in_the_top_angstrom_of_a_cell_of_the_bare_face": "2 O and 2 Hf", "area_angstrom2": 67.3, "film_principal_strains": [-0.0136, -0.0299], "angle_as_laid_between_film_shortest_in_plane_bond_and_face_shortest_repeat_degrees": 30.4, "k_mesh": [4, 3, 1], "electron_barrier_with_HSE06_edges_eV": 1.38, "ceramic_HSE06_gap_on_its_mesh_eV": 6.36, "barrier_range_over_the_middle_atoms_eV": 0.46, "barrier_definition": "The bulk's HSE06 conduction edge, lined up on the electrostatic potential at the slab's middle atoms, less the slab's r²SCAN+rVV10 Fermi level. The range is the span of those atoms' line-ups. That span is between single sites of a thin, relaxed slab, and isn't the mean's error. In 173 test designs the innermost atoms alone moved the mean by at most about 0.25 eV.", "bulk_HSE06_and_r2SCAN_edges_seconds_on_16_CPUs": 11, "structure_relaxed_by_PET_MAD": {"cell_angstrom": [[-6.285, 0.0, 0.0], [0.0, -10.706, 0.0], [0.0, 0.0, 28.369]], "elements": ["O", "O", "O", "O", "O", "O", "Hf", "Hf", "Hf", "Hf", "Hf", "Hf", "O", "O", "O", "O", "O", "O", "O", "O", "O", "O", "O", "O", "Hf", "Hf", "Hf", "Hf", "Hf", "Hf", "O", "O", "O", "O", "O", "O", "O", "O", "O", "O", "O", "O", "Hf", "Hf", "Hf", "Hf", "Hf", "Hf", "O", "O", "O", "O", "O", "O", "Hf", "Hf", "Hf", "Hf", "Hf", "Hf", "Hf", "Hf", "Hf", "Hf", "Hf", "Hf", "Hf", "Hf", "Hf", "Hf", "Hf", "Hf", "Hf", "Hf", "Hf", "Hf", "Hf", "Hf", "Hf", "Hf", "Hf", "Hf", "Hf", "Hf", "Hf", "Hf"], "positions_angstrom": [[-1.037, -5.54, 5.5], [-1.037, -1.971, 5.5], [-1.037, -9.108, 5.5], [-4.501, -7.182, 5.749], [-4.501, -3.613, 5.749], [-4.501, -0.045, 5.749], [-2.248, -7.074, 6.448], [-2.248, -3.506, 6.448], [-2.248, -10.643, 6.448], [-5.469, -5.418, 6.359], [-5.469, -1.849, 6.359], [-5.469, -8.986, 6.359], [-3.081, -5.347, 7.045], [-3.081, -1.778, 7.045], [-3.081, -8.916, 7.045], [-0.379, -7.262, 7.266], [-0.379, -3.693, 7.266], [-0.379, -0.125, 7.266], [-5.237, -5.47, 8.417], [-5.237, -1.901, 8.417], [-5.237, -9.038, 8.417], [-2.503, -7.137, 8.719], [-2.503, -3.569, 8.719], [-2.503, 0.0, 8.719], [-0.207, -7.137, 9.303], [-0.207, -3.569, 9.303], [-0.207, 0.0, 9.303], [-3.35, -5.353, 9.303], [-3.35, -1.784, 9.303], [-3.35, -8.922, 9.303], [-1.057, -5.295, 10.038], [-1.176, -1.831, 9.972], [-1.05, -8.973, 10.016], [-4.647, -7.249, 10.159], [-4.545, -3.763, 10.158], [-4.57, 0.041, 10.138], [-3.22, -5.601, 11.552], [-3.464, -1.781, 11.465], [-3.192, -8.862, 11.529], [-0.518, -7.124, 11.73], [-0.08, -3.354, 11.816], [-0.238, -10.925, 11.706], [-4.649, -7.154, 12.191], [-4.3, -3.778, 12.197], [-4.344, 0.113, 12.19], [-1.129, -5.191, 12.298], [-1.455, -1.806, 12.205], [-1.205, -9.125, 12.282], [-5.377, -5.39, 13.11], [-4.276, -2.594, 13.985], [-5.472, -8.957, 12.736], [-3.802, -7.712, 14.045], [-2.335, -3.605, 12.811], [-2.441, -0.069, 13.219], [-8.694, -14.235, 14.976], [-5.691, -14.108, 15.296], [-7.149, -11.429, 15.214], [-8.651, -8.737, 15.269], [-4.024, -11.526, 15.23], [-5.528, -8.889, 14.949], [-7.123, -16.863, 15.37], [-3.92, -16.787, 15.332], [-7.184, -14.993, 17.765], [-4.024, -14.955, 17.718], [-5.576, -12.303, 17.738], [-7.111, -9.63, 17.723], [-8.705, -12.325, 17.67], [-3.979, -9.642, 17.687], [-5.554, -17.698, 17.71], [-8.726, -17.676, 17.802], [-8.714, -14.134, 20.355], [-5.571, -14.134, 20.355], [-7.143, -11.457, 20.355], [-8.714, -8.781, 20.355], [-4.0, -11.457, 20.355], [-5.571, -8.781, 20.355], [-7.143, -16.81, 20.355], [-4.0, -16.81, 20.355], [-7.143, -15.026, 22.869], [-4.0, -15.026, 22.869], [-5.572, -12.349, 22.869], [-7.143, -9.673, 22.869], [-8.714, -12.349, 22.869], [-4.0, -9.673, 22.869], [-5.572, -17.702, 22.869], [-8.714, -17.702, 22.869]]}, "structure_relaxed_by_DFT": {"cell_angstrom": [[-6.285, 0.0, 0.0], [0.0, -10.706, 0.0], [0.0, 0.0, 28.369]], "elements": ["O", "O", "O", "O", "O", "O", "Hf", "Hf", "Hf", "Hf", "Hf", "Hf", "O", "O", "O", "O", "O", "O", "O", "O", "O", "O", "O", "O", "Hf", "Hf", "Hf", "Hf", "Hf", "Hf", "O", "O", "O", "O", "O", "O", "O", "O", "O", "O", "O", "O", "Hf", "Hf", "Hf", "Hf", "Hf", "Hf", "O", "O", "O", "O", "O", "O", "Hf", "Hf", "Hf", "Hf", "Hf", "Hf", "Hf", "Hf", "Hf", "Hf", "Hf", "Hf", "Hf", "Hf", "Hf", "Hf", "Hf", "Hf", "Hf", "Hf", "Hf", "Hf", "Hf", "Hf", "Hf", "Hf", "Hf", "Hf", "Hf", "Hf", "Hf", "Hf"], "positions_angstrom": [[-1.037, -5.54, 5.5], [-1.037, -1.971, 5.5], [-1.037, -9.108, 5.5], [-4.501, -7.182, 5.749], [-4.501, -3.613, 5.749], [-4.501, -0.045, 5.749], [-2.248, -7.074, 6.448], [-2.248, -3.506, 6.448], [-2.248, -10.643, 6.448], [-5.469, -5.418, 6.359], [-5.469, -1.849, 6.359], [-5.469, -8.986, 6.359], [-3.081, -5.347, 7.045], [-3.081, -1.778, 7.045], [-3.081, -8.916, 7.045], [-0.379, -7.262, 7.266], [-0.379, -3.693, 7.266], [-0.379, -0.125, 7.266], [-5.237, -5.47, 8.417], [-5.237, -1.901, 8.417], [-5.237, -9.038, 8.417], [-2.503, -7.137, 8.719], [-2.503, -3.569, 8.719], [-2.503, 0.0, 8.719], [-0.207, -7.137, 9.303], [-0.207, -3.569, 9.303], [-0.207, 0.0, 9.303], [-3.35, -5.353, 9.303], [-3.35, -1.784, 9.303], [-3.35, -8.922, 9.303], [-1.072, -5.297, 9.939], [-1.168, -1.84, 9.856], [-1.077, -8.955, 9.886], [-4.642, -7.264, 10.136], [-4.528, -3.728, 10.138], [-4.589, 0.032, 10.124], [-3.219, -5.614, 11.491], [-3.387, -1.712, 11.452], [-3.164, -8.915, 11.471], [-0.529, -7.12, 11.618], [-0.106, -3.367, 11.756], [-0.375, -10.876, 11.575], [-4.664, -7.138, 12.183], [-4.32, -3.788, 12.187], [-4.328, 0.125, 12.187], [-1.169, -5.222, 12.359], [-1.413, -1.812, 12.295], [-1.208, -9.095, 12.277], [-5.361, -5.379, 13.075], [-4.302, -2.635, 13.913], [-5.474, -8.965, 12.659], [-3.784, -7.744, 13.942], [-2.356, -3.604, 12.727], [-2.512, -0.007, 13.349], [-8.712, -14.256, 14.929], [-5.694, -14.183, 15.216], [-7.173, -11.506, 15.189], [-8.686, -8.833, 15.13], [-4.05, -11.577, 15.116], [-5.584, -8.888, 14.911], [-7.172, -16.91, 15.3], [-3.947, -16.862, 15.247], [-7.216, -15.064, 17.645], [-4.039, -15.062, 17.62], [-5.577, -12.388, 17.65], [-7.124, -9.706, 17.6], [-8.76, -12.43, 17.59], [-4.003, -9.731, 17.572], [-5.559, -17.794, 17.627], [-8.746, -17.79, 17.694], [-8.729, -14.238, 20.259], [-5.587, -14.238, 20.259], [-7.158, -11.561, 20.259], [-8.729, -8.885, 20.259], [-4.015, -11.561, 20.259], [-5.587, -8.885, 20.259], [-7.158, -16.914, 20.259], [-4.015, -16.914, 20.259], [-7.158, -15.13, 22.772], [-4.015, -15.13, 22.772], [-5.587, -12.453, 22.772], [-7.158, -9.777, 22.772], [-8.729, -12.453, 22.772], [-4.015, -9.777, 22.772], [-5.587, -17.806, 22.772], [-8.729, -17.806, 22.772]]}, "notes_on_the_results": {"warnings": ["The ceramic's top, from which the height is taken, is at its highest O, and 0.85 Å above the bare face's. Of the atoms in its outer 1 Å, 4 of 6 O have risen by 0.21 to 1.05 Å, 3 of 6 Hf have risen by 0.12 to 0.21 Å and 2 of 6 O have sunk by 0.20 to 0.36 Å. The rest have kept their heights within 0.1 Å."]}, "run_times": ["search of a film's placings with PET-MAD (86 atoms): 107 s on 16 vCPUs (AMD EPYC).", "r²SCAN+rVV10 relaxation of a slab, 6 runs (32 to 86 atoms): 32 to 1,295 s each on 16 vCPUs (AMD EPYC, Intel Xeon).", "r²SCAN+rVV10 levels of a slab (86 atoms): 102 s on 16 vCPUs (AMD EPYC)."]}